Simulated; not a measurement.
{"formula": "Ba(AsF6)F", "space_group": "P-1", "property": "point defect", "of": {"defect": "F vacancy", "site": ["F", "2i", 0.2851, 0.5809, 0.5994]}, "method": {"name": "r²SCAN supercell at one k-point, searched from several starting structures in PBEsol, corrected for its size, and set against HSE06's band edges", "program": "VASP 6.6.1, with our DFT code for the band edges and the permittivity, and pydefect 0.10.1 for the correction", "known_error": "Seven anion vacancies' levels were 0.6 eV from measured ones on average; formation energies were 0.5 eV off for Schottky and Frenkel pairs, nearly all in halides, and a like calculation of neutral oxygen vacancies was 0.8 eV off."}, "notes": ["The remaining notes are on the crystal's structure and ground state.", "The gap of a halide in r²SCAN is typically 25 to 35% too narrow, by our tests."], "caution": "Some of these results are doubtful; see the notes after them.", "values": {"host_band_gap_eV": 6.39, "stable_charges": [1], "further_charges_may_be_stable": true, "transition_levels": [], "formation_energy_with_fermi_level_at_valence_band_top_eV": {"+1": -3.04}, "formation_energy_with_fermi_level_in_mid_gap_eV": 0.15, "growth_for_these_energies": {"favours_the_defect": "most", "chemical_potentials_from_elements_at_0_K_eV": {"F": -2.73}, "in_equilibrium_with": ["solid BaAsF₅ (structure by analogy)"]}, "opposite_growth": {"chemical_potentials_from_elements_at_0_K_eV": {"F": -1.09}, "in_equilibrium_with": ["F₂ gas at 1000 K and 1 bar"], "adds_to_formation_energy_eV": 1.64}}, "structure": {"cell": {"a": 4.75, "b": 7.469, "c": 7.633, "alpha": 106.83, "beta": 102.17, "gamma": 90.23}, "sites": [["Ba", "2i", 0.1691, 0.3368, 0.2783], ["As", "2i", 0.3543, 0.1872, 0.7902], ["F", "2i", 0.0882, 0.0642, 0.846], ["F", "2i", 0.1305, 0.1816, 0.5783], ["F", "2i", 0.212, 0.3956, 0.9007], ["F", "2i", 0.2851, 0.5809, 0.5994], ["F", "2i", 0.3776, 0.6884, 0.2565], ["F", "2i", 0.4258, 0.7995, 0.9905], ["F", "2i", 0.4899, 0.977, 0.6895]], "relaxed_in": "r²SCAN", "starting_structure": "a guess, made by putting other elements into another crystal's structure, and relaxing or resizing it with learned potentials"}, "ground_state": {"method": "r²SCAN", "program": "our DFT code", "energy_above_hull_meV_per_atom": 0, "magnetic_order": "none"}, "notes_on_the_results": {"notes": ["Charges from +1 to −1 were calculated, in a supercell of 90 atoms whose images lie 10.9 Å apart. There, at one mean-value k-point, away from Γ, VASP relaxed nine defect structures with PBEsol, and then, with r²SCAN, the best at each charge that the defect held. A relaxation stops, often at its first step in the second functional, once it is predicted to gain under 4 meV more in the first or 8 meV in the second, and that gain is counted. One that runs out of steps may have up to 50 meV left. The size correction (after Kumagai and Oba) uses a static permittivity of 6.8 to 8.1 by axis. Of three sites it is on the one that is lowest at a charge of +1, by 1.73 and 1.74 eV in PBEsol. Its other charges were started only there, and on another site its levels may differ. Of the seven sites that F has, only three were calculated.", "Aligned by the mean electrostatic potential, HSE06's valence-band top lies 0.99 eV below r²SCAN's, and its conduction-band bottom 0.62 eV above r²SCAN's, whose gap is 4.77 eV with the supercell's settings. Unless it is said below, a deep level stays put while those edges move, so its depth changes by that edge's shift.", "At a charge of +1, its 3 nearest Ba (at first 2.54 to 2.57 Å away) move about 0.2 Å outwards, and its 9 nearest F (at first 2.86 to 3.08 Å away) move by 0.1 to 0.3 Å inwards. At a charge of −1, one F atom nearby moves 2.9 Å, into the empty site (so that the vacancy is then on that atom's site), and then has 3 Ba at 2.55 to 2.63 Å and 7 F at 2.81 to 3.08 Å.", "At a charge of −1, but for the move of the conduction-band bottom to HSE06's, electrons are bound hardly more deeply than in the perfect crystal, if at all, and may lie on the host. So that charge isn't counted. Whether a charge more negative than +1 is stable isn't known, since that turns on an energy that this method can't give.", "These numbers aren't settled, and are only for information. With the Fermi level at the valence-band top, the formation energy came out at 1.37 eV at a charge of 0 and 4.48 eV at −1. Counted from the valence-band top, the runs put the level (+1/−1) at 3.76 eV.", "F₂ is taken as no richer than at 1000 K and 1 bar, and all else is at 0 K. With the Fermi level less than 3.04 eV above the valence-band top its energy is below zero, so it would form until it had pushed the Fermi level back.", "At a charge of −1 the vacancy has moved from the site that is named to a neighbouring one, which may be of another kind. Only the nearest neighbours are listed, so longer bonds may be left out. HSE06 often makes so wide a gap too narrow, by a few tenths of an eV or, in the widest, by over 2 eV, so levels may lie further from one edge or both than is given, and one just inside the true gap may be missed. The edges' error also passes into the formation energies of charged states, and of those with a shallow or localised carrier."]}, "run_times": {"this_property": ["Our DFT code, r²SCAN single point (18 atoms, 45 k-points): 18 s on 4 vCPUs (AMD EPYC).", "Our DFT code, HSE06 single point with band energies (18 atoms, 24 k-points, bands at 3 k-points): 83 s on 16 vCPUs (AMD EPYC).", "Our DFT code, r²SCAN single point with band energies (18 atoms, 72 k-points, bands at 4 k-points): 8 s on 16 vCPUs (AMD EPYC).", "Our DFT code, r²SCAN DFPT Γ-point phonons, permittivity and Born charges with their ground state (18 atoms, 45 k-points, further k-points of its own for the field's response): 59 s on 16 vCPUs (AMD EPYC).", "pydefect, finite-size charge corrections, 8 runs: 2 to 5 s each on 4 vCPUs, summing to 21 s.", "Its runs, timed or not, include those on the perfect crystal, and any on an element, but not those behind its hull of competing phases."]}}